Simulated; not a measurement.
{"formula": "NaMgMnCl6", "space_group": "C2/c", "property": "effective masses", "method": {"name": "r²SCAN+U without spin–orbit coupling or phonons, as the bare bands' conductivity masses, averaged over each edge's carriers at 300 K", "program": "The DFT code and BoltzTraP2 26.3.1"}, "notes": ["A carrier's mass is the harmonic mean over directions.", "The distance to the next band is the least at one k-point, among the states within 0.1 eV of the edge.", "A density-of-states mass is that of one band with both spins which would hold as many carriers.", "The moments are held in their order, which a real crystal may have lost at 300 K. Another order, even of nearly the same energy, can halve or double a heavy mass.", "Values are capped at 50 mₑ. A heavier mass is only rough, and the interpolation's noise can make it far too light.", "These masses can depend strongly on the U, and with the same U two codes differed by a quarter in one of our tests. Real carriers in such a crystal may hop as small polarons, which are left out.", "Coordinates of k are in the reciprocal axes of the conventional cell.", "The remaining notes are on the crystal's structure and ground state.", "In our tests on five chlorides and bromides, the gap in r²SCAN with a U was up to 1.5 eV too narrow.", "r²SCAN+U can choose the wrong magnetic order, or give one to a crystal that really has none."], "caution": "Some of these results are doubtful; see the notes after them.", "values": {"electron_mass_mₑ": 10, "electron_masses_by_direction_mₑ": {"along b": 4.4, "at 10° from [101]": 17, "at 24° from [10−1]": "over 50"}, "electron_density_of_states_mass_mₑ": 11, "effective_density_of_conduction_states_at_300_K_per_cm3": 8.6e+20, "conduction_bottom_at": "near k = (0.03, 0.63, −0.06)", "distance_to_the_next_conduction_band_of_its_spin_eV": 0.0, "distance_to_the_conduction_bottom_of_the_other_spin_eV": 2.65, "hole_mass_mₑ": 11, "hole_masses_by_direction_mₑ": {"at 2° from a": 5.0, "along b": 17, "at 2° from the normal to the ab plane": 40}, "hole_density_of_states_mass_mₑ": 6.3, "effective_density_of_valence_states_at_300_K_per_cm3": 3.9e+20, "valence_top_at": "Γ", "distance_to_the_next_valence_band_of_its_spin_eV": 0.0, "distance_to_the_valence_top_of_the_other_spin_eV": 0.42}, "structure": {"cell": {"a": 6.505, "b": 10.646, "c": 12.288, "beta": 92.03}, "sites": [["Na", "4a", 0, 0, 0], ["Mg", "4e", 0, 0.3166, 0.25], ["Mn", "4e", 0, 0.6593, 0.25], ["Cl", "8f", 0.1317, 0.4997, 0.8625], ["Cl", "8f", 0.1697, 0.1899, 0.8575], ["Cl", "8f", 0.1809, 0.1704, 0.3686]], "relaxed_in": "r²SCAN+U (U = 1.7 eV on Mn)", "starting_structure": "a calculated one from the Alexandria database"}, "ground_state": {"method": "r²SCAN+U", "program": "dft", "energy_above_hull_meV_per_atom": 6, "magnetic_order": "ferromagnetic", "kind_of_order_is_decided_in_this_method": false}, "notes_on_the_results": {"notes": ["Electrons, whose edge lies at a point near k = (0.03, 0.63, −0.06): 4.42 mₑ along b, 16.9 at 10° from [101] and 81 at 24° from [10−1], with a harmonic mean of 10.1. Their density-of-states mass, that of one band with both spins which would hold as many carriers as all their valleys do, is 10.6 mₑ. At the edge's own wavevector, the next band of its spin lies 0.05 eV higher. Among the states within 0.1 eV of the edge, that vertical distance falls to zero. The other spin's edge lies about 2.65 eV higher.", "The gap of these bands, 0.73 eV, is well under HSE06's, 1.82, but HSE06 can overstate the gaps of such compounds, so either may be the nearer.", "The remaining notes are on the crystal's structure and ground state.", "The crystal's relaxation began in space group P-31c with 18 atoms in the primitive cell, and didn't keep that symmetry.", "The magnetic order is undecided, since the lowest states are too close to rank with confidence."], "on_the_method": {"known_error": "We have no test on magnets or on bands as narrow as its electrons' and holes', whose masses depend strongly on the functional and the U, and whose real carriers often hop as small polarons."}}, "run_times": {"this_property": ["r²SCAN+U single point with band energies, 6 runs (18 atoms, 108 k-points, spin-polarised): from 21 s (bands at 1 k-point) to 2.2 min (bands at 320 k-points) on 16 vCPUs (Intel Xeon), summing to 7.1 min.", "BoltzTraP2, band interpolation and Boltzmann transport (18 atoms, 6 bands, 291 irreducible k-points): 5 s on 4 vCPUs (AMD EPYC).", "Together these used 1.9 vCPU-hours."]}}